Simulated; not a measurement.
{"formula": "Pt4Au2Si7", "space_group": "C2/m", "property": "optical response and colour of a metal", "method": {"name": "r²SCAN", "program": "dft", "known_error": "In our tests on 21 metals, its reflectance near 633 nm missed the measured one by 4 percentage points in the median, but by 19 to 28 in copper, TiN and AuAl₂, and in an earlier test by 38 in VN."}, "notes": ["The spectrum is that of independent particles, without local fields or spin–orbit coupling. The free electrons' damping isn't calculated, but taken as 0.1 eV. The transitions between bands are smeared by 0.1 eV, and their lifetimes, which would smooth peaks and dips, are left out.", "A reflectance is a flat surface's at normal incidence, and the colour is that of its mirror reflection in daylight. They and ε are means over polarisations. The film is free-standing and has that mean ε, and the sunlight is AM1.5G. The sphere is far smaller than the wavelength, and a value for a range is a mean over photon energy.", "The lowest plasmon is taken as the first energy at which ε₁ rises through zero with an ε₂ under 2, or under 5 if that zero is sharp. The strongest peak of energy loss can lie far higher. Over 8 eV ε₁ often grazes zero, so the plasmon can be many eV wide, and another zero could have counted. Its energy hasn't been tested against measurement."], "structure": {"cell": {"a": 13.431, "b": 3.979, "c": 8.566, "beta": 110.4}, "sites": [["Pt", "4i", 0.1575, 0, 0.5951], ["Pt", "4i", 0.4892, 0, 0.8235], ["Au", "4i", 0.3002, 0, 0.9224], ["Si", "2a", 0, 0, 0], ["Si", "4i", 0.0067, 0, 0.3387], ["Si", "4i", 0.3338, 0, 0.5702], ["Si", "4i", 0.3374, 0, 0.2259]], "relaxed_in": "r²SCAN", "starting_structure": "a guess, made by putting other elements into another crystal's structure, and relaxing or resizing it with learned potentials"}, "values": {"unscreened_plasma_energy_of_free_electrons_eV": 3.67, "least_unscreened_plasma_energy_over_polarisations_eV": 1.57, "polarisation_of_plasmon_and_onset": "in the direction in which the crystal conducts best", "lowest_plasmon_eV": 19.07, "interband_onset_eV": null, "reflectance_percent": {"450 nm": 49, "550 nm": 49, "633 nm": 53, "650 nm": 53}, "permittivity_at_633_nm": {"ε1": 2.3, "ε2": 21}, "interband_ε2": {"0.5 eV": 41, "0.75 eV": 34, "1 eV": 22, "1.25 eV": 24, "1.5 eV": 26, "2 eV": 20, "3 eV": 15, "5 eV": 8.1}, "colour_CIELAB": {"L*": 76, "a*": 2, "b*": 1, "C*": 2}, "sunlight_absorbed_by_an_opaque_piece_percent": 44, "daylight_through_a_10_nm_film_percent": 25, "width_of_hyperbolic_range_eV": 0.27, "absorption_of_a_small_sphere_in_water_um2_per_um3": {"400 to 700 nm": 14, "700 to 1350 nm": 4.6}, "mean_interband_ε2_from_800_to_2500_nm": 28}, "ground_state": {"method": "r²SCAN", "program": "dft", "energy_above_hull_meV_per_atom": 30, "magnetic_order": "none"}, "notes_on_the_results": {"notes": ["The free electrons' plasma energy is 3.67 eV (5.4 along b, 2.9 at 9° from c and 1.6 nearly perpendicular to the bc plane). The plasmon is given for light polarised in the direction in which the crystal conducts best. That polarisation's ε₁ first rises through zero at 1.96 eV, but with an ε₂ of 13 that is too damped to count as a plasmon. The lowest zero that is sharp, or has little loss, is the plasmon at 19.07 eV.", "For light polarised in the direction in which the crystal conducts best, the ε₂ of the transitions between bands is already over 1 at 0.3 eV, the lowest energy that is looked at, so no onset is given. A clear window, in which it stays under 1 just above the plasmon, is looked for only where the plasmon lies under 5 eV.", "At 633 nm, by axis, ε is −2.3 + 24i at 32° from a, −0.07 + 13i along b and 9.2 + 24i at 53° from c. Depending on the polarisation, the reflectance runs from 47 to 58%, a contrast of 11 points.", "The absorption of a small sphere of it in water has no strong, clear peak between 0.5 and 5 eV, but rises to 54 μm² per μm³ by 5 eV. The sphere's plasmon needs ε₁ near −3.5 and a small ε₂.", "From 0.90 eV to 1.17 eV the crystal is hyperbolic: ε₁ is negative for one polarisation and positive for another, and in both larger in size than ε₂. The loss matters least at 1.04 eV, where ε is −30 + 24i along b and 27 + 13i at 43° from a. Its lower end is set by the negative ε₁, and just beyond it ε is −41 + 41i along b. Its upper end is set by the negative ε₁, and just beyond it ε is −17 + 18i along b."]}, "run_times": {"this_property": ["r²SCAN single point with independent-particle optics (13 atoms, 288 k-points, 155 bands, k·p interpolation between the k-points): 55 s on 16 vCPUs (AMD EPYC)."]}}